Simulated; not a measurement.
{"formula": "Ti2CoIr2CuIn2", "space_group": "P-4m2", "property": "relaxed structure and formation energy", "method": {"name": "r²SCAN", "program": "dft", "known_error": "On magnetic metals in our tests, it missed measured formation enthalpies by 0.08 eV per atom and volumes by 2% on average. Its competing phases and elements may have used any of our builds. Put on one zero, their energies agreed within 0.13 meV per atom in nine of ten, but about one magnetic run in fifty ended in another state."}, "notes": ["A learned potential took the relaxation's first steps, and DFT finished it. No distortion of lower symmetry was looked for, except any that an order of spins or orbitals brings, so the crystal may be unstable against one.", "The values with spin–orbit coupling rest on a further run, with no atom moved and the spins started along c. All the others leave it out.", "The hull is built from a list of measured and predicted phases of these elements, in the same method. Most of those were relaxed by a learned potential and then loosely by DFT, which in a few left the potential's cell as it was.", "In our tests the cohesive energies of 22 transition metals missed by 0.4 eV per atom on average, and a compound carries its elements' errors in proportion.", "The states at the Fermi level are averaged over about 0.1 eV.", "A label such as Ir1 counts that element's sites, in the structure's order.", "Our list of phases has no other structure of this formula, so none was compared.", "r²SCAN puts the magnetic metals Cr, Fe and Co too low in energy beside many of their compounds, so one that has been made can seem unstable, most of all where that element is among its competing phases. In our tests, the formation energies of CoSb, Co₂P, Zr₂Co, HfCo₂, FeGe, FeSi and Cr₃Si lay about 0.1 to 0.2 eV per atom above measured ones, but those of Pt's alloys with Cr or Fe (CrPt₃, FePt, FePt₃ and Fe₃Pt) lay about as far below.", "r²SCAN can give a metal moments that are too large, or that the real one lacks, and can choose the wrong order."], "structure": {"cell": {"a": 4.416, "c": 6.28}, "sites": [["Ti", "2g", 0, 0.5, 0.2432], ["Co", "1a", 0, 0, 0], ["Ir", "1b", 0.5, 0.5, 0], ["Ir", "1d", 0, 0, 0.5], ["Cu", "1c", 0.5, 0.5, 0.5], ["In", "2g", 0, 0.5, 0.7489]], "relaxed_in": "r²SCAN", "before_relaxation": {"source": "a calculated one from the Open Quantum Materials Database", "space_group": "P-4m2", "cell": {"a": 4.44, "c": 6.273}, "sites": [["Ti", "2g", 0, 0.5, 0.2413], ["Co", "1a", 0, 0, 0], ["Ir", "1b", 0.5, 0.5, 0], ["Ir", "1d", 0, 0, 0.5], ["Cu", "1c", 0.5, 0.5, 0.5], ["In", "2g", 0, 0.5, 0.7485]]}}, "values": {"formation_energy_eV_per_atom": -0.458, "energy_above_hull_meV_per_atom": 54, "cohesive_energy_eV_per_atom": 5.09, "band_gap_eV": 0.0, "states_at_fermi_level_per_eV_per_atom": 0.55, "unenhanced_sommerfeld_coefficient_mJ_per_K2_per_mol_of_atoms": 1.3, "density_g_per_cm3": 11.28, "volume_Å3_per_atom": 15.31, "magnetic_order": "antiferromagnetic", "kind_of_order_is_decided_in_this_method": true, "net_moment_μB_per_formula_unit": 0.0, "formation_energy_with_spin_orbit_eV_per_atom": -0.452, "band_gap_with_spin_orbit_eV": 0.0, "states_at_fermi_level_with_spin_orbit_per_eV_per_atom": 0.56, "dimensions_of_bonding": 3, "is_polar": false, "nearest_neighbours_Å": {"Ti–Co": 2.68, "Ti–Ir": 2.68, "Cu–In": 2.71, "Ir–In": 2.71}, "neighbours": {"Ti": "2 Co at 2.68 Å, 4 Ir (2 at 2.68 and 2 at 2.73 Å), 2 Cu at 2.73 Å and 6 In (1 at 3.10, 4 at 3.12 and 1 at 3.18 Å)", "Co": "4 Ti at 2.68 Å, 4 In at 2.71 Å and 6 Ir (4 at 3.12 and 2 at 3.14 Å)", "Ir1": "4 Ti at 2.68 Å, 4 In at 2.71 Å, 4 Co at 3.12 Å and 2 Cu at 3.14 Å", "Ir2": "4 In at 2.71 Å, 4 Ti at 2.73 Å, 4 Cu at 3.12 Å and 2 Co at 3.14 Å", "Cu": "4 In at 2.71 Å, 4 Ti at 2.73 Å and 6 Ir (4 at 3.12 and 2 at 3.14 Å)", "In": "4 Ir at 2.71 Å, 2 Cu at 2.71 Å, 2 Co at 2.71 Å and 6 Ti (1 at 3.10, 4 at 3.12 and 1 at 3.18 Å)"}, "lowest_mixture_of_other_formulas": [{"formula": "Ti2Ir3In2", "space_group": "R-3m", "share_of_atoms": 0.438, "formation_energy_eV_per_atom": -0.716, "structure_is_by_analogy": true}, {"formula": "CuIn", "space_group": "P6/mmm", "share_of_atoms": 0.25, "formation_energy_eV_per_atom": -0.061, "structure_is_from": "Alexandria"}, {"formula": "Ti2CoIr", "space_group": "Fm-3m", "share_of_atoms": 0.25, "formation_energy_eV_per_atom": -0.734, "structure_is_from": "the Materials Project"}, {"formula": "Co", "share_of_atoms": 0.062}], "energy_above_that_mixture_meV_per_atom": 54}, "notes_on_the_results": {"notes": ["The formation energy is relative to ω-Ti (lower in r²SCAN than its usual form), ferromagnetic fcc Co (lower in r²SCAN than its usual form), fcc Ir, fcc Cu and tetragonal In."]}, "run_times": {"relaxation_and_ground_state": ["The learned potential PET-OMat, first guess at the structure, which DFT may not use (8 atoms): 15 s on 4 vCPUs (Intel Xeon).", "r²SCAN single point, 8 runs: from 20 s (8 atoms, 72 k-points, spin-polarised) to 79 s (16 atoms, 196 k-points, spin-polarised, light settings) on 4 vCPUs (Intel Xeon), summing to 6.0 min.", "r²SCAN single point, 5 runs (16 atoms, spin-polarised): from 9 s (200 k-points, light settings) to 60 s (256 k-points, light settings) on 16 vCPUs, summing to 2.4 min.", "r²SCAN relaxation (8 atoms, 294 k-points, spin-polarised, 5 steps): 14 s on 16 vCPUs (AMD EPYC).", "r²SCAN single point with band energies (16 atoms, 360 k-points, bands at 100 k-points, spin-polarised): 59 s on 16 vCPUs (Intel Xeon).", "r²SCAN single point with density of states (16 atoms, 5×5×5 k-mesh, 10×10×10 k-mesh for the density of states, spin-polarised): 23 s on 16 vCPUs (AMD EPYC).", "r²SCAN+SOC single point with density of states (16 atoms, 5×5×5 k-mesh, 10×10×10 k-mesh for the density of states): 43 s on 16 vCPUs (AMD EPYC).", "Together these used 1.7 vCPU-hours."]}}